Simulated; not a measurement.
{"formula": "CuFe3(PO4)4", "space_group": "Pm", "property": "electric field gradients and quadrupole couplings", "method": {"name": "r²SCAN+U (U = 3 eV on Cu and 2.5 eV on Fe)", "program": "dft", "known_error": "In our tests on 74 crystals, none a known magnet or with a U, 83 quadrupole couplings lay typically 10% from the measured ones, but small ones can be far off, and in four salts with nearly degenerate d orbitals Fe's Mössbauer splittings were mostly 1.6 to 3 times too large."}, "notes": ["The gradients are for atoms at rest. Vzz is the tensor's principal value of largest size. A coupling is the size of eQVzz/h, for the isotope's tabulated quadrupole moment Q (Stone, IAEA, INDC(NDS)-0833, 2021). A site's number counts its element's sites in the structure's order.", "The gradients are those of the magnetic state, whose order, uneven filling of the orbitals or slight distortion can give a site a gradient or an asymmetry that the structure's symmetry forbids. Where it makes a site's atoms differ, the largest is given. An NQR line leaves out the hyperfine field of that order, which would split it.", "The remaining notes are on the crystal's structure and ground state.", "In our tests on oxides, the gap in r²SCAN with a U missed measured ones by 0.5 eV on average, and was about as often too wide as too narrow.", "r²SCAN+U can choose the wrong magnetic order, or give one to a crystal that really has none."], "caution": "Some of these results are doubtful; see the notes after them.", "values": {"sites": {"Cu": {"Vzz_1e21_V_per_m2": -18.7, "asymmetry": 0.51, "Vzz_axis": "at 81° to its shortest bond (to O)", "isotope": "63Cu", "quadrupole_coupling_size_MHz": 99.7, "highest_NQR_line_MHz": 52.0}, "Fe1": {"Vzz_1e21_V_per_m2": -7.73, "asymmetry": 0.73}, "Fe2": {"Vzz_1e21_V_per_m2": 7.82, "asymmetry": 0.02}, "Fe3": {"Vzz_1e21_V_per_m2": -7.98, "asymmetry": 0.53}, "P1": {"Vzz_1e21_V_per_m2": 1.86, "asymmetry": 0.76}, "P2": {"Vzz_1e21_V_per_m2": 1.71, "asymmetry": 0.22}, "P3": {"Vzz_1e21_V_per_m2": -2.62, "asymmetry": 0.84}, "P4": {"Vzz_1e21_V_per_m2": 2.95, "asymmetry": 0.99}, "O1": {"Vzz_1e21_V_per_m2": 9.12, "asymmetry": 0.31, "isotope": "17O", "quadrupole_coupling_size_MHz": 5.65, "highest_NQR_line_MHz": 1.66}, "O2": {"Vzz_1e21_V_per_m2": -13.9, "asymmetry": 0.85, "isotope": "17O", "quadrupole_coupling_size_MHz": 8.6, "highest_NQR_line_MHz": 2.33}, "O3": {"Vzz_1e21_V_per_m2": 9.36, "asymmetry": 0.52, "isotope": "17O", "quadrupole_coupling_size_MHz": 5.79, "highest_NQR_line_MHz": 1.66}, "O4": {"Vzz_1e21_V_per_m2": 11.1, "asymmetry": 0.76, "isotope": "17O", "quadrupole_coupling_size_MHz": 6.86, "highest_NQR_line_MHz": 1.89}, "O5": {"Vzz_1e21_V_per_m2": 9.34, "asymmetry": 0.19, "isotope": "17O", "quadrupole_coupling_size_MHz": 5.78, "highest_NQR_line_MHz": 1.72}, "O6": {"Vzz_1e21_V_per_m2": 9.41, "asymmetry": 0.24, "isotope": "17O", "quadrupole_coupling_size_MHz": 5.82, "highest_NQR_line_MHz": 1.73}, "O7": {"Vzz_1e21_V_per_m2": 9.23, "asymmetry": 0.21, "isotope": "17O", "quadrupole_coupling_size_MHz": 5.71, "highest_NQR_line_MHz": 1.7}, "O8": {"Vzz_1e21_V_per_m2": 9.8, "asymmetry": 0.1, "isotope": "17O", "quadrupole_coupling_size_MHz": 6.07, "highest_NQR_line_MHz": 1.82}, "O9": {"Vzz_1e21_V_per_m2": -11.7, "asymmetry": 0.67, "isotope": "17O", "quadrupole_coupling_size_MHz": 7.21, "highest_NQR_line_MHz": 2.02}, "O10": {"Vzz_1e21_V_per_m2": -8.2, "asymmetry": 0.8, "isotope": "17O", "quadrupole_coupling_size_MHz": 5.07, "highest_NQR_line_MHz": 1.39}, "O11": {"Vzz_1e21_V_per_m2": 9.03, "asymmetry": 0.29, "isotope": "17O", "quadrupole_coupling_size_MHz": 5.59, "highest_NQR_line_MHz": 1.65}, "O12": {"Vzz_1e21_V_per_m2": -7.73, "asymmetry": 0.93, "isotope": "17O", "quadrupole_coupling_size_MHz": 4.79, "highest_NQR_line_MHz": 1.28}}}, "structure": {"cell": {"a": 4.848, "b": 5.87, "c": 9.876, "beta": 92.45}, "sites": [["Cu", "1a", -0.007, 0, 0.0036], ["Fe", "1a", 0.3213, 0, 0.5292], ["Fe", "1b", 0.4127, 0.5, 0.093], ["Fe", "1b", 0.8237, 0.5, 0.5794], ["P", "1a", 0.4643, 0, 0.2047], ["P", "1a", 0.7881, 0, 0.7068], ["P", "1b", 0.256, 0.5, 0.4023], ["P", "1b", 0.9347, 0.5, 0.9058], ["O", "1a", 0.0944, 0, 0.6853], ["O", "1a", 0.1464, 0, 0.1737], ["O", "1a", 0.4938, 0, 0.3594], ["O", "1a", 0.7403, 0, 0.8592], ["O", "1b", 0.1841, 0.5, 0.2524], ["O", "1b", 0.5667, 0.5, 0.428], ["O", "1b", 0.631, 0.5, 0.9283], ["O", "1b", 1.0008, 0.5, 0.7571], ["O", "2c", 0.0986, 0.3034, 0.9816], ["O", "2c", 0.1168, 0.2974, 0.4783], ["O", "2c", 0.5942, 0.2127, 0.1442], ["O", "2c", 0.6316, 0.2016, 0.6342]], "relaxed_in": "r²SCAN+U (U = 3 eV on Cu and 2.5 eV on Fe)", "starting_structure": "a calculated one from the Alexandria database"}, "ground_state": {"method": "r²SCAN+U", "program": "dft", "energy_above_hull_meV_per_atom": 51, "magnetic_order": "ferrimagnetic", "kind_of_order_is_decided_in_this_method": false}, "notes_on_the_results": {"notes": ["By Löwdin's projections, Cu's d orbitals hold 9.16 electrons, and dxy + dx²−y² − (dxz + dyz)/2 − dz² is −0.73, with z along the axis of Vzz. These counts move charge from anions to cations, so they compare only between sites with like neighbours, and to about 0.03 electron. A positive imbalance makes Vzz more positive, but uneven p orbitals, which aren't counted, often outweigh it.", "Where the asymmetry is near 1, Vzz's sign and axis say little.", "The remaining notes are on the crystal's structure and ground state.", "The magnetic order is undecided, since the lowest states are too close to rank with confidence.", "The gap depends on the order: in r²SCAN+U and on the same k-points, another state, with opposed spins and no net moment, has a gap that is 0.07 eV wider.", "The electrons with a U may settle in several states, and this is the lowest that a search found in this cell."]}, "run_times": {"this_property": ["r²SCAN+U single point with electric field gradients (24 atoms, 168 k-points, spin-polarised): 90 s on 16 vCPUs (AMD EPYC).", "r²SCAN+U single point (24 atoms, 168 k-points, spin-polarised): 1.8 min on 16 vCPUs (AMD EPYC).", "Together these used 53 vCPU-minutes."]}}